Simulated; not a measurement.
{"material": "AuCu on c-BN(001)", "family": "contacts to nitride semiconductors", "design": {"semiconductor": "c-BN", "face": "(001)", "contact": "AuCu"}, "name": "AuCu on c-BN(001)", "semiconductor": "c-BN", "semiconductor_face": "(001)", "contact": "AuCu", "contact_structure": "relaxed from COD 9004223", "contact_space_group": "P4/mmm", "spin": "none, so any magnetic order is left out", "terminating_element": null, "segregated_element": null, "method": "Periodic cells of alternating semiconductor and contact, each with two interfaces and its own orientation of the contact, which takes the strain. The learned potential PET-MAD chose each cell's endings and arrangement. Our DFT code then relaxed all but the semiconductor's middle in r²SCAN (PAW, 480 eV). A barrier joins r²SCAN's Fermi level to the bulk's HSE06 band edges through the electrostatic potential in that middle, with spin–orbit coupling in the valence edge. It and the interface energy are means of the cell's two interfaces. The interface energy is against the bulk semiconductor and the strained contact, whose strain energy is the learned potential's, at the chemical potentials given, which are in the middle of any range that is left free, and against the pure element for any added atoms. That with no reservoir has each cell at the potentials that favour it least, of those that the two crystals allow. A relaxation has settled once its forces are under 0.12 eV/Å and the next step promises under 0.03 eV, or once they are under 0.35 eV/Å and two steps have gained under 0.03 eV.", "check_against_measurements": {"summary": "This method failed its comparison with measurements on such contacts. Against published electron barriers of 13 contacts on GaN and AlN, it was 1.16 eV off (root mean square), though studies of n-type and p-type layers differ by more than that among themselves. Within one study, the difference between two contacts was 1.00 eV off, which is worse than the 0.42 eV of predicting none. AlGaN₂, BN, most compounds and interface energies are unchecked. That comparison came before the search was made to favour stoichiometric faces, and a rerun of most of its cases was still worse than predicting none. The calculated gaps of GaN and AlN are 3.15 and 5.61 eV, against a measured 3.43 (Liu et al., MRS Proceedings) and 6.02 (Physical Review B 82, 075208, 2010). So these values are this method's, and aren't known to be a real contact's.", "properties": {}}, "notes": ["every interface is clean and at 0 K; the search lets the outer 3 to 4 Å of each crystal mix, which for a reactive metal can take up most or all of the contact, as that may be only 11 Å thick", "the search is short and can miss the lowest arrangement, and the barriers have no image lowering or band bending", "the k-mesh is shifted to leave out the zone's centre, so states at a band's very edge aren't sampled; a negative barrier means that the Fermi level lies in the band, and its size is rough", "VASP supplied the band edges' small steps from the k-mesh to the true extrema, and the spin–orbit shift", "in choosing the cells, any more or less N than a stoichiometric face has was priced at whichever end of the semiconductor's range of chemical potentials favours it least"], "electron_barrier_eV": 3.53, "hole_barrier_eV": 2.26, "hse06_band_gap_eV": 5.78, "interface_energy_J_per_m2": 4.83, "interface_energy_with_no_reservoir_J_per_m2": 4.84, "values_are": "means over the cells", "cells_without_a_result": 0, "barrier_standard_error_eV": 0.23, "barrier_standard_error_is": "from the difference between a cell's two interfaces", "chemical_potentials_against_the_elements_eV": {"B": -1.32, "N": -1.32, "Au": -0.06, "Cu": -0.06}, "cells": [{"contact_face": "(100)", "contact_strains_percent": [2.8, -5.4], "area_angstrom2": 39.2, "formula": "Au16B54Cu18N54", "electron_barrier_eV": 3.58, "hole_barrier_eV": 2.2, "interface_energy_J_per_m2": 4.8, "rough_electron_barriers_at_the_semiconductors_upper_and_lower_faces_from_the_field_in_its_middle_eV": [3.67, 3.49], "k_mesh": [6, 4, 1], "largest_force_eV_per_angstrom": 0.274, "relaxation_settled": true, "thickest_mixed_layer_angstrom": 0.0, "contact_atoms": 34, "contact_atoms_over_3.6_angstrom_from_the_semiconductors": 20, "structure_from_the_learned_potential": {"lattice_angstrom": [[2.555, 5.11, 0.0], [-5.11, 5.11, 0.0], [-2.981, 1.723, 29.516]], "species": ["Cu", "Cu", "Cu", "Cu", "Au", "Au", "Au", "Au", "Cu", "Cu", "Cu", "B", "B", "B", "N", "N", "N", "N", "N", "N", "B", "B", "B", "B", "B", "B", "N", "N", "N", "N", "N", "N", "B", "B", "B", "B", "B", "B", "N", "N", "N", "N", "N", "N", "B", "B", "B", "B", "B", "B", "N", "N", "N", "N", "N", "N", "B", "B", "B", "B", "B", "B", "N", "N", "N", "N", "N", "N", "B", "B", "B", "B", "B", "B", "N", "N", "N", "N", "N", "N", "B", "B", "B", "B", "B", "B", "N", "N", "N", "N", "N", "N", "B", "B", "B", "B", "B", "B", "N", "N", "N", "N", "N", "N", "B", "B", "B", "B", "B", "B", "N", "N", "N", "N", "N", "N", "B", "B", "B", "Cu", "Cu", "Cu", "Au", "Au", "Au", "Au", "Cu", "Cu", "Cu", "Cu", "Au", "Au", "Au", "Au", "Cu", "Cu", "Cu", "Cu", "Au", "Au", "Au", "Au"], "cartesian_positions_angstrom": [[-0.212, 6.704, -10.738], [-4.751, 5.442, -11.004], [-3.446, 7.866, -10.966], [-1.481, 3.969, -10.68], [-1.393, 8.609, -9.596], [-0.194, 2.204, -9.199], [-2.476, 5.774, -9.182], [0.605, 4.888, -9.187], [-2.408, 2.45, -7.835], [-4.896, 5.129, -7.746], [-2.678, 7.693, -7.661], [-0.058, 2.529, -7.102], [0.127, 5.092, -7.113], [-2.661, 5.141, -7.067], [-2.555, 3.881, -6.362], [-0.011, 3.821, -6.371], [0.007, 6.268, -6.311], [-2.555, 8.962, -6.275], [0.009, 1.364, -6.269], [-2.571, 6.338, -6.262], [-1.297, 8.928, -5.461], [-1.27, 6.371, -5.424], [-1.316, 3.836, -5.424], [1.336, 3.838, -5.416], [1.28, 6.374, -5.416], [-3.838, 6.396, -5.385], [-1.263, 7.652, -4.523], [-1.296, 2.555, -4.523], [-1.279, 5.094, -4.506], [1.28, 5.108, -4.505], [-3.84, 5.11, -4.502], [-3.828, 7.67, -4.5], [0.003, 0.0, -3.605], [-0.003, 2.561, -3.606], [0.002, 5.108, -3.605], [-2.557, 2.556, -3.608], [-2.562, 5.107, -3.606], [-2.548, 7.663, -3.608], [0.0, 1.278, -2.71], [0.0, 3.832, -2.71], [0.0, 6.387, -2.71], [-2.555, 3.832, -2.71], [-2.555, 6.387, -2.71], [-2.555, 8.942, -2.71], [-1.278, 8.942, -1.807], [-3.832, 6.387, -1.807], [1.278, 3.832, -1.807], [-1.278, 1.278, -1.807], [-1.278, 3.832, -1.807], [-1.278, 6.387, -1.807], [-3.832, 5.11, -0.903], [-3.832, 7.665, -0.903], [1.278, 5.11, -0.903], [-1.278, 2.555, -0.903], [-1.278, 5.11, -0.903], [-1.278, 7.665, -0.903], [-2.555, 2.555, 0.0], [-2.555, 5.11, 0.0], [-2.555, 7.665, 0.0], [0.0, 0.0, 0.0], [0.0, 2.555, 0.0], [0.0, 5.11, 0.0], [-2.555, 3.832, 0.903], [-2.555, 6.387, 0.903], [-2.555, 8.942, 0.903], [0.0, 1.278, 0.903], [0.0, 3.832, 0.903], [0.0, 6.387, 0.903], [-1.278, 1.278, 1.807], [-1.278, 3.832, 1.807], [-1.278, 6.387, 1.807], [-3.832, 3.832, 1.807], [-3.832, 6.387, 1.807], [1.278, 3.832, 1.807], [-1.278, 2.555, 2.71], [-1.278, 5.11, 2.71], [-1.278, 7.665, 2.71], [-3.832, 5.11, 2.71], [-3.832, 7.665, 2.71], [1.278, 5.11, 2.71], [0.0, -0.006, 3.612], [0.001, 2.551, 3.608], [0.003, 5.11, 3.609], [-2.555, 2.555, 3.614], [-2.556, 5.106, 3.612], [-2.554, 7.66, 3.606], [0.003, 1.276, 4.508], [-2.554, 8.93, 4.511], [0.005, 3.831, 4.504], [-2.554, 6.383, 4.506], [-2.555, 3.834, 4.514], [0.0, 6.384, 4.517], [-3.83, 6.383, 5.405], [1.28, 3.822, 5.407], [-1.271, 1.282, 5.409], [-3.832, 3.828, 5.416], [-1.271, 3.838, 5.409], [-1.282, 6.384, 5.413], [1.287, 5.1, 6.3], [-1.273, 2.573, 6.307], [-3.832, 5.114, 6.313], [-1.284, 7.655, 6.31], [-3.837, 7.654, 6.311], [-1.274, 5.108, 6.318], [-5.097, 5.125, 7.189], [-0.012, 5.106, 7.214], [-2.548, 2.56, 7.215], [-0.001, 2.56, 7.234], [-2.563, 7.599, 7.231], [-2.54, 5.128, 7.263], [0.084, 6.4, 8.088], [-2.528, 6.38, 8.093], [0.069, 3.828, 8.112], [-2.632, 3.829, 8.097], [-0.041, 1.27, 8.106], [-2.551, 8.918, 8.168], [1.287, 6.222, 8.857], [1.265, 3.998, 8.88], [-1.256, 8.917, 8.912], [-1.183, 6.574, 9.53], [-3.809, 6.293, 9.517], [-1.357, 3.885, 9.627], [1.103, 5.1, 10.722], [-3.639, 3.868, 11.038], [-0.041, 2.482, 11.276], [-2.467, 6.459, 11.613], [0.109, 6.983, 12.313], [-1.116, 4.49, 12.445], [-3.242, 8.511, 12.884], [-4.651, 5.666, 12.878], [0.741, 5.281, 14.204], [-0.45, 2.671, 14.234], [-3.319, 3.769, 14.027], [-2.099, 6.358, 14.311], [-0.012, 7.144, 15.862], [-1.313, 4.478, 15.906], [-4.461, 5.758, 15.482], [-3.182, 8.375, 15.518], [1.047, 5.131, 17.1], [-0.17, 2.51, 17.234], [-3.657, 3.96, 17.169], [-2.369, 6.499, 17.248]]}, "structure_relaxed_in_r2scan": {"lattice_angstrom": [[2.555, 5.11, 0.0], [-5.11, 5.11, 0.0], [-2.909, 1.718, 29.545]], "species": ["Cu", "Cu", "Cu", "Cu", "Au", "Au", "Au", "Au", "Cu", "Cu", "Cu", "B", "B", "B", "N", "N", "N", "N", "N", "N", "B", "B", "B", "B", "B", "B", "N", "N", "N", "N", "N", "N", "B", "B", "B", "B", "B", "B", "N", "N", "N", "N", "N", "N", "B", "B", "B", "B", "B", "B", "N", "N", "N", "N", "N", "N", "B", "B", "B", "B", "B", "B", "N", "N", "N", "N", "N", "N", "B", "B", "B", "B", "B", "B", "N", "N", "N", "N", "N", "N", "B", "B", "B", "B", "B", "B", "N", "N", "N", "N", "N", "N", "B", "B", "B", "B", "B", "B", "N", "N", "N", "N", "N", "N", "B", "B", "B", "B", "B", "B", "N", "N", "N", "N", "N", "N", "B", "B", "B", "Cu", "Cu", "Cu", "Au", "Au", "Au", "Au", "Cu", "Cu", "Cu", "Cu", "Au", "Au", "Au", "Au", "Cu", "Cu", "Cu", "Cu", "Au", "Au", "Au", "Au"], "cartesian_positions_angstrom": [[-0.304, 6.709, -10.782], [-4.8, 5.47, -11.043], [-3.537, 7.848, -11.029], [-1.547, 3.954, -10.656], [-1.504, 8.596, -9.648], [-0.199, 2.22, -9.204], [-2.586, 5.767, -9.191], [0.537, 4.943, -9.198], [-2.434, 2.446, -7.861], [-4.952, 5.136, -7.737], [-2.59, 7.663, -7.624], [-0.099, 2.537, -7.112], [0.132, 5.093, -7.127], [-2.69, 5.157, -7.087], [-2.562, 3.896, -6.381], [-0.019, 3.825, -6.363], [-0.004, 6.268, -6.322], [-2.57, 8.962, -6.281], [-0.002, 1.374, -6.278], [-2.58, 6.323, -6.258], [-1.302, 8.94, -5.467], [-1.273, 6.363, -5.423], [-1.334, 3.844, -5.426], [1.319, 3.836, -5.413], [1.26, 6.376, -5.422], [-3.852, 6.404, -5.382], [-1.266, 7.656, -4.54], [-1.301, 2.558, -4.532], [-1.28, 5.098, -4.5], [1.278, 5.109, -4.507], [-3.845, 5.112, -4.505], [-3.831, 7.675, -4.499], [-0.002, -0.003, -3.608], [-0.009, 2.561, -3.614], [0.0, 5.107, -3.607], [-2.567, 2.557, -3.62], [-2.568, 5.106, -3.608], [-2.547, 7.667, -3.615], [0.0, 1.278, -2.71], [0.0, 3.832, -2.71], [0.0, 6.387, -2.71], [-2.555, 3.832, -2.71], [-2.555, 6.387, -2.71], [-2.555, 8.942, -2.71], [-1.278, 8.942, -1.807], [-3.832, 6.387, -1.807], [1.278, 3.832, -1.807], [-1.278, 1.278, -1.807], [-1.278, 3.832, -1.807], [-1.278, 6.387, -1.807], [-3.832, 5.11, -0.903], [-3.832, 7.665, -0.903], [1.278, 5.11, -0.903], [-1.278, 2.555, -0.903], [-1.278, 5.11, -0.903], [-1.278, 7.665, -0.903], [-2.555, 2.555, 0.0], [-2.555, 5.11, 0.0], [-2.555, 7.665, 0.0], [0.0, 0.0, 0.0], [0.0, 2.555, 0.0], [0.0, 5.11, 0.0], [-2.555, 3.832, 0.903], [-2.555, 6.387, 0.903], [-2.555, 8.942, 0.903], [0.0, 1.278, 0.903], [0.0, 3.832, 0.903], [0.0, 6.387, 0.903], [-1.278, 1.278, 1.807], [-1.278, 3.832, 1.807], [-1.278, 6.387, 1.807], [-3.832, 3.832, 1.807], [-3.832, 6.387, 1.807], [1.278, 3.832, 1.807], [-1.278, 2.555, 2.71], [-1.278, 5.11, 2.71], [-1.278, 7.665, 2.71], [-3.832, 5.11, 2.71], [-3.832, 7.665, 2.71], [1.278, 5.11, 2.71], [-0.0, -0.003, 3.613], [0.001, 2.552, 3.61], [0.001, 5.106, 3.613], [-2.556, 2.549, 3.613], [-2.555, 5.11, 3.613], [-2.554, 7.663, 3.61], [0.001, 1.279, 4.513], [-2.56, 8.937, 4.51], [-0.004, 3.829, 4.508], [-2.553, 6.387, 4.512], [-2.551, 3.829, 4.508], [-0.0, 6.383, 4.514], [-3.83, 6.392, 5.414], [1.274, 3.828, 5.411], [-1.276, 1.283, 5.415], [-3.834, 3.826, 5.409], [-1.277, 3.837, 5.418], [-1.278, 6.391, 5.421], [1.278, 5.106, 6.307], [-1.27, 2.574, 6.317], [-3.84, 5.11, 6.312], [-1.275, 7.664, 6.319], [-3.837, 7.661, 6.321], [-1.282, 5.108, 6.326], [-5.092, 5.13, 7.183], [-0.036, 5.106, 7.231], [-2.54, 2.561, 7.224], [0.002, 2.563, 7.245], [-2.56, 7.616, 7.234], [-2.555, 5.128, 7.257], [0.075, 6.403, 8.1], [-2.54, 6.386, 8.098], [0.062, 3.833, 8.12], [-2.635, 3.83, 8.114], [-0.051, 1.268, 8.108], [-2.552, 8.922, 8.175], [1.278, 6.063, 8.83], [1.265, 4.154, 8.848], [-1.262, 8.906, 8.926], [-1.205, 6.552, 9.532], [-3.833, 6.343, 9.505], [-1.326, 3.889, 9.618], [1.082, 5.06, 10.86], [-3.645, 3.853, 11.035], [-0.076, 2.452, 11.33], [-2.508, 6.454, 11.623], [0.044, 6.989, 12.376], [-1.154, 4.484, 12.448], [-3.221, 8.494, 12.929], [-4.68, 5.62, 12.889], [0.711, 5.249, 14.229], [-0.471, 2.647, 14.22], [-3.308, 3.788, 14.073], [-2.08, 6.363, 14.324], [-0.0, 7.142, 15.868], [-1.322, 4.459, 15.912], [-4.467, 5.769, 15.471], [-3.187, 8.364, 15.518], [1.053, 5.129, 17.096], [-0.16, 2.495, 17.245], [-3.678, 3.958, 17.167], [-2.379, 6.496, 17.263]]}}, {"contact_face": "(101)", "contact_strains_percent": [6.6, -6.2], "area_angstrom2": 26.1, "formula": "Au12B40Cu12N40", "electron_barrier_eV": 3.74, "hole_barrier_eV": 2.04, "interface_energy_J_per_m2": 4.73, "rough_electron_barriers_at_the_semiconductors_upper_and_lower_faces_from_the_field_in_its_middle_eV": [3.88, 3.61], "k_mesh": [6, 6, 1], "largest_force_eV_per_angstrom": 0.339, "relaxation_settled": true, "thickest_mixed_layer_angstrom": 0.0, "contact_atoms": 24, "contact_atoms_over_3.6_angstrom_from_the_semiconductors": 16, "structure_from_the_learned_potential": {"lattice_angstrom": [[-5.11, 0.0, 0.0], [-2.555, -5.11, 0.0], [-1.043, 1.175, 32.614]], "species": ["Cu", "Au", "Cu", "Au", "Au", "Au", "Cu", "Cu", "B", "B", "N", "N", "N", "N", "B", "B", "B", "B", "N", "N", "N", "N", "B", "B", "B", "B", "N", "N", "N", "N", "B", "B", "B", "B", "N", "N", "N", "N", "B", "B", "B", "B", "N", "N", "N", "N", "B", "B", "B", "B", "N", "N", "N", "N", "B", "B", "B", "B", "N", "N", "N", "N", "B", "B", "B", "B", "N", "N", "N", "N", "B", "B", "B", "B", "N", "N", "N", "N", "B", "B", "B", "B", "N", "N", "N", "N", "B", "B", "Cu", "Cu", "Au", "Au", "Au", "Au", "Cu", "Cu", "Au", "Au", "Cu", "Cu", "Au", "Au", "Cu", "Cu"], "cartesian_positions_angstrom": [[-1.479, 0.018, -13.155], [-2.73, -2.416, -13.126], [-5.289, -2.752, -13.057], [-6.521, -5.031, -12.058], [-1.277, -1.489, -10.95], [-3.908, -3.638, -10.928], [-3.912, -1.31, -9.626], [-6.417, -3.802, -9.617], [-1.233, -1.286, -8.881], [-3.843, -3.828, -8.866], [-1.274, -0.005, -8.149], [-6.388, -5.114, -8.137], [-1.28, -2.471, -8.089], [-3.845, -2.637, -8.084], [-2.616, -0.003, -7.253], [-7.595, -5.115, -7.242], [-2.562, -2.551, -7.219], [-5.118, -2.556, -7.211], [-2.565, -1.269, -6.319], [-5.102, -1.277, -6.313], [-5.121, -3.839, -6.322], [-2.543, -3.84, -6.319], [-3.833, -3.845, -5.42], [-1.277, -1.274, -5.422], [-6.384, -3.835, -5.41], [-3.832, -1.271, -5.413], [-3.831, -2.556, -4.52], [-1.275, -2.555, -4.521], [-3.829, -5.116, -4.517], [-3.831, 0.001, -4.507], [-2.554, -5.11, -3.61], [-5.104, -5.109, -3.612], [-5.111, -2.554, -3.612], [-2.548, -2.556, -3.612], [-2.555, -3.832, -2.71], [-5.11, -3.832, -2.71], [-5.11, -1.278, -2.71], [-2.555, -1.278, -2.71], [-3.832, -1.278, -1.807], [-1.278, -1.278, -1.807], [-3.832, -3.832, -1.807], [-6.387, -3.832, -1.807], [-3.832, 0.0, -0.903], [-1.278, 0.0, -0.903], [-3.832, -2.555, -0.903], [-6.387, -2.555, -0.903], [-2.555, -2.555, 0.0], [-5.11, -2.555, 0.0], [0.0, 0.0, 0.0], [-2.555, 0.0, 0.0], [-2.555, -1.278, 0.903], [-5.11, -1.278, 0.903], [-2.555, -3.832, 0.903], [-5.11, -3.832, 0.903], [-6.387, -3.832, 1.807], [-3.832, -3.832, 1.807], [-3.832, -1.278, 1.807], [-1.278, -1.278, 1.807], [-6.387, -2.555, 2.71], [-3.832, -2.555, 2.71], [-3.832, 0.0, 2.71], [-1.278, 0.0, 2.71], [-2.556, -0.001, 3.605], [0.003, -0.002, 3.607], [-2.556, -2.556, 3.608], [-5.108, -2.556, 3.608], [-5.112, -1.278, 4.506], [-2.56, -1.276, 4.506], [-5.113, -3.836, 4.504], [-2.56, -3.836, 4.507], [-1.28, -1.276, 5.414], [-3.836, -1.279, 5.415], [-3.837, -3.841, 5.416], [-6.388, -3.84, 5.412], [-3.833, -2.57, 6.301], [-6.388, -5.115, 6.303], [-1.278, -2.548, 6.297], [-1.284, -0.005, 6.325], [-2.553, -2.554, 7.204], [-5.111, -2.556, 7.206], [-0.01, -0.002, 7.223], [-5.104, -5.113, 7.234], [-2.51, -3.832, 8.088], [-2.6, -1.282, 8.11], [-5.056, -1.28, 8.1], [-5.162, -3.83, 8.116], [-6.402, -3.744, 8.821], [-3.83, -1.376, 8.826], [-3.822, -3.734, 9.654], [-1.263, -1.371, 9.663], [-6.526, -3.686, 10.913], [-3.916, -1.438, 10.926], [-4.09, -5.045, 12.086], [-5.432, -2.382, 13.108], [-2.89, -2.768, 13.0], [-4.106, 0.002, 13.14], [-3.047, -1.186, 15.22], [-6.889, -3.624, 15.261], [-5.596, -0.898, 15.158], [-4.329, -3.834, 14.988], [-3.843, -5.053, 17.457], [-5.105, -2.474, 17.252], [-6.399, -4.958, 17.386], [-2.552, -2.675, 17.667]]}, "structure_relaxed_in_r2scan": {"lattice_angstrom": [[-5.11, 0.0, 0.0], [-2.555, -5.11, 0.0], [-1.001, 1.163, 32.575]], "species": ["Cu", "Au", "Cu", "Au", "Au", "Au", "Cu", "Cu", "B", "B", "N", "N", "N", "N", "B", "B", "B", "B", "N", "N", "N", "N", "B", "B", "B", "B", "N", "N", "N", "N", "B", "B", "B", "B", "N", "N", "N", "N", "B", "B", "B", "B", "N", "N", "N", "N", "B", "B", "B", "B", "N", "N", "N", "N", "B", "B", "B", "B", "N", "N", "N", "N", "B", "B", "B", "B", "N", "N", "N", "N", "B", "B", "B", "B", "N", "N", "N", "N", "B", "B", "B", "B", "N", "N", "N", "N", "B", "B", "Cu", "Cu", "Au", "Au", "Au", "Au", "Cu", "Cu", "Au", "Au", "Cu", "Cu", "Au", "Au", "Cu", "Cu"], "cartesian_positions_angstrom": [[-1.483, 0.043, -13.143], [-2.703, -2.406, -13.091], [-5.258, -2.763, -13.072], [-6.518, -5.033, -11.981], [-1.195, -1.49, -10.953], [-3.932, -3.636, -10.932], [-3.863, -1.331, -9.612], [-6.433, -3.779, -9.603], [-1.25, -1.284, -8.895], [-3.827, -3.825, -8.886], [-1.279, -0.003, -8.147], [-6.385, -5.116, -8.153], [-1.276, -2.465, -8.09], [-3.83, -2.644, -8.085], [-2.614, 0.004, -7.252], [-7.603, -5.114, -7.25], [-2.553, -2.551, -7.214], [-5.108, -2.554, -7.214], [-2.562, -1.268, -6.324], [-5.096, -1.274, -6.32], [-5.116, -3.832, -6.32], [-2.541, -3.839, -6.321], [-3.828, -3.841, -5.424], [-1.273, -1.27, -5.428], [-6.384, -3.834, -5.415], [-3.829, -1.274, -5.419], [-3.834, -2.555, -4.518], [-1.277, -2.551, -4.518], [-3.83, -5.112, -4.516], [-3.83, -0.001, -4.51], [-2.554, -5.11, -3.614], [-5.106, -5.11, -3.615], [-5.111, -2.554, -3.616], [-2.555, -2.556, -3.618], [-2.555, -3.832, -2.71], [-5.11, -3.832, -2.71], [-5.11, -1.278, -2.71], [-2.555, -1.278, -2.71], [-3.832, -1.278, -1.807], [-1.278, -1.278, -1.807], [-3.832, -3.832, -1.807], [-6.387, -3.832, -1.807], [-3.832, 0.0, -0.903], [-1.278, 0.0, -0.903], [-3.832, -2.555, -0.903], [-6.387, -2.555, -0.903], [-2.555, -2.555, 0.0], [-5.11, -2.555, 0.0], [0.0, 0.0, 0.0], [-2.555, 0.0, 0.0], [-2.555, -1.278, 0.903], [-5.11, -1.278, 0.903], [-2.555, -3.832, 0.903], [-5.11, -3.832, 0.903], [-6.387, -3.832, 1.807], [-3.832, -3.832, 1.807], [-3.832, -1.278, 1.807], [-1.278, -1.278, 1.807], [-6.387, -2.555, 2.71], [-3.832, -2.555, 2.71], [-3.832, 0.0, 2.71], [-1.278, 0.0, 2.71], [-2.556, -0.005, 3.61], [0.002, -0.003, 3.611], [-2.555, -2.559, 3.611], [-5.109, -2.559, 3.612], [-5.108, -1.278, 4.51], [-2.558, -1.28, 4.511], [-5.11, -3.839, 4.51], [-2.556, -3.837, 4.512], [-1.277, -1.276, 5.423], [-3.833, -1.283, 5.42], [-3.834, -3.84, 5.425], [-6.386, -3.832, 5.419], [-3.833, -2.57, 6.312], [-6.384, -5.113, 6.307], [-1.274, -2.544, 6.311], [-1.284, -0.003, 6.335], [-2.554, -2.555, 7.214], [-5.11, -2.555, 7.222], [-0.003, -0.0, 7.23], [-5.11, -5.116, 7.248], [-2.505, -3.833, 8.094], [-2.602, -1.286, 8.127], [-5.055, -1.277, 8.113], [-5.163, -3.83, 8.137], [-6.408, -3.728, 8.841], [-3.834, -1.382, 8.843], [-3.815, -3.772, 9.631], [-1.256, -1.374, 9.662], [-6.607, -3.713, 10.925], [-3.906, -1.445, 10.937], [-4.14, -5.034, 12.026], [-5.461, -2.366, 13.084], [-2.919, -2.787, 13.032], [-4.147, 0.007, 13.156], [-3.076, -1.178, 15.236], [-6.864, -3.6, 15.276], [-5.619, -0.876, 15.137], [-4.316, -3.839, 14.944], [-3.878, -5.08, 17.435], [-5.044, -2.456, 17.206], [-6.427, -4.924, 17.413], [-2.507, -2.701, 17.682]]}}, {"contact_face": "(001)", "contact_strains_percent": [-1.0, -1.0], "area_angstrom2": 32.6, "formula": "Au17B43Cu17N43", "electron_barrier_eV": 3.25, "hole_barrier_eV": 2.53, "interface_energy_J_per_m2": 4.96, "rough_electron_barriers_at_the_semiconductors_upper_and_lower_faces_from_the_field_in_its_middle_eV": [2.59, 3.91], "k_mesh": [6, 6, 1], "largest_force_eV_per_angstrom": 0.299, "relaxation_settled": true, "thickest_mixed_layer_angstrom": 0.0, "contact_atoms": 34, "contact_atoms_over_3.6_angstrom_from_the_semiconductors": 21, "structure_from_the_learned_potential": {"lattice_angstrom": [[2.555, 5.11, 0.0], [-5.11, 2.555, 0.0], [0.301, -2.89, 31.535]], "species": ["Au", "Au", "Au", "Au", "Cu", "Cu", "B", "B", "B", "N", "N", "N", "N", "N", "B", "B", "B", "B", "B", "N", "N", "N", "N", "N", "B", "B", "B", "B", "B", "N", "N", "N", "N", "N", "B", "B", "B", "B", "B", "N", "N", "N", "N", "N", "B", "B", "B", "B", "B", "N", "N", "N", "N", "N", "B", "B", "B", "B", "B", "N", "N", "N", "N", "N", "B", "B", "B", "B", "B", "N", "N", "N", "N", "N", "B", "B", "B", "B", "B", "N", "N", "N", "N", "N", "B", "B", "B", "B", "B", "N", "N", "N", "Au", "Cu", "Cu", "Cu", "Au", "Au", "Au", "Au", "Cu", "Cu", "Cu", "Cu", "Au", "Au", "Au", "Au", "Cu", "Cu", "Cu", "Cu", "Au", "Au", "Au", "Au", "Cu", "Cu", "Cu", "Cu"], "cartesian_positions_angstrom": [[-0.534, 6.34, -9.739], [-1.856, 3.765, -9.698], [0.62, 2.516, -9.395], [2.135, 5.008, -9.261], [-2.467, 5.223, -7.763], [0.108, 4.993, -7.724], [2.391, 5.107, -7.103], [-0.398, 2.561, -7.035], [-2.12, 2.559, -6.958], [0.004, 1.261, -6.362], [-2.543, 3.808, -6.335], [-2.552, 1.324, -6.31], [-2.558, 6.487, -6.296], [0.001, 3.738, -6.267], [-3.798, 3.828, -5.456], [-1.269, 6.413, -5.448], [1.268, 3.806, -5.426], [-1.274, 3.877, -5.421], [-1.313, 1.252, -5.379], [-3.817, 5.095, -4.518], [-1.284, 5.13, -4.516], [-3.83, 2.566, -4.514], [1.261, 5.101, -4.501], [-1.278, 2.554, -4.495], [-0.008, 5.112, -3.602], [-2.56, 2.558, -3.603], [-2.555, 5.111, -3.608], [0.004, -0.001, -3.612], [0.006, 2.551, -3.609], [0.0, 6.387, -2.71], [-2.555, 3.832, -2.71], [-2.555, 6.387, -2.71], [0.0, 1.278, -2.71], [0.0, 3.832, -2.71], [1.278, 3.832, -1.807], [-1.278, 1.278, -1.807], [-1.278, 3.832, -1.807], [-1.278, 6.387, -1.807], [-3.832, 3.832, -1.807], [1.278, 5.11, -0.903], [-1.278, 2.555, -0.903], [-1.278, 5.11, -0.903], [-3.832, 2.555, -0.903], [-3.832, 5.11, -0.903], [-2.555, 5.11, 0.0], [0.0, 0.0, 0.0], [0.0, 2.555, 0.0], [0.0, 5.11, 0.0], [-2.555, 2.555, 0.0], [-2.555, 6.387, 0.903], [0.0, 1.278, 0.903], [0.0, 3.832, 0.903], [0.0, 6.387, 0.903], [-2.555, 3.832, 0.903], [-1.278, 3.832, 1.807], [-1.278, 6.387, 1.807], [-3.832, 3.832, 1.807], [1.278, 3.832, 1.807], [-1.278, 1.278, 1.807], [-1.278, 5.11, 2.71], [-3.832, 2.555, 2.71], [-3.832, 5.11, 2.71], [1.278, 5.11, 2.71], [-1.278, 2.555, 2.71], [-0.003, 2.55, 3.598], [0.002, 5.114, 3.6], [-2.556, 2.556, 3.603], [-2.552, 5.111, 3.602], [0.003, 0.003, 3.61], [-2.554, 6.384, 4.514], [0.004, 3.828, 4.506], [-2.564, 3.833, 4.512], [-0.008, 1.287, 4.522], [0.013, 6.386, 4.515], [-1.282, 3.84, 5.372], [-1.265, 6.37, 5.387], [1.288, 3.812, 5.395], [-3.855, 3.855, 5.403], [-1.269, 1.285, 5.428], [-3.829, 2.534, 6.291], [-1.261, 5.095, 6.291], [1.258, 2.571, 6.332], [1.303, 5.133, 6.355], [-1.301, 2.552, 6.36], [0.01, 4.899, 7.083], [-2.602, 2.797, 7.09], [-2.491, 7.466, 7.224], [-0.022, 2.753, 7.255], [-2.557, 5.078, 7.303], [-2.746, 3.777, 8.091], [-2.358, 6.314, 8.117], [-0.001, 3.96, 8.139], [0.248, 1.32, 8.958], [-0.799, 5.619, 9.214], [1.443, 4.025, 9.51], [-1.926, 2.764, 9.503], [-1.544, 0.895, 11.225], [-4.105, 2.144, 11.214], [-2.797, 4.698, 11.294], [-0.235, 3.441, 11.418], [1.719, 4.101, 13.064], [-0.896, 5.411, 13.064], [0.405, 1.451, 13.057], [-2.229, 2.773, 13.061], [-1.526, 0.879, 14.837], [-4.084, 2.157, 14.923], [-0.251, 3.432, 14.797], [-2.805, 4.713, 14.874], [1.612, 4.078, 16.648], [-0.852, 5.315, 16.648], [0.349, 1.558, 16.644], [-2.114, 2.785, 16.644], [-1.526, 0.88, 18.483], [-4.085, 2.162, 18.367], [-0.254, 3.435, 18.495], [-2.804, 4.709, 18.391], [1.76, 4.006, 20.221], [-1.0, 5.417, 20.227], [0.509, 1.484, 20.24], [-2.285, 2.843, 20.236]]}, "structure_relaxed_in_r2scan": {"lattice_angstrom": [[2.555, 5.11, 0.0], [-5.11, 2.555, 0.0], [0.25, -2.87, 31.497]], "species": ["Au", "Au", "Au", "Au", "Cu", "Cu", "B", "B", "B", "N", "N", "N", "N", "N", "B", "B", "B", "B", "B", "N", "N", "N", "N", "N", "B", "B", "B", "B", "B", "N", "N", "N", "N", "N", "B", "B", "B", "B", "B", "N", "N", "N", "N", "N", "B", "B", "B", "B", "B", "N", "N", "N", "N", "N", "B", "B", "B", "B", "B", "N", "N", "N", "N", "N", "B", "B", "B", "B", "B", "N", "N", "N", "N", "N", "B", "B", "B", "B", "B", "N", "N", "N", "N", "N", "B", "B", "B", "B", "B", "N", "N", "N", "Au", "Cu", "Cu", "Cu", "Au", "Au", "Au", "Au", "Cu", "Cu", "Cu", "Cu", "Au", "Au", "Au", "Au", "Cu", "Cu", "Cu", "Cu", "Au", "Au", "Au", "Au", "Cu", "Cu", "Cu", "Cu"], "cartesian_positions_angstrom": [[-0.519, 6.331, -9.704], [-1.856, 3.741, -9.672], [0.62, 2.518, -9.386], [2.142, 5.004, -9.281], [-2.474, 5.241, -7.76], [0.123, 4.947, -7.733], [2.373, 5.1, -7.108], [-0.387, 2.561, -7.058], [-2.108, 2.56, -6.952], [0.021, 1.261, -6.388], [-2.546, 3.802, -6.339], [-2.557, 1.326, -6.322], [-2.567, 6.496, -6.293], [-0.005, 3.724, -6.261], [-3.8, 3.827, -5.459], [-1.273, 6.42, -5.448], [1.262, 3.799, -5.426], [-1.274, 3.881, -5.427], [-1.313, 1.25, -5.388], [-3.823, 5.095, -4.523], [-1.287, 5.13, -4.524], [-3.834, 2.57, -4.514], [1.261, 5.099, -4.508], [-1.276, 2.552, -4.495], [-0.013, 5.114, -3.615], [-2.557, 2.557, -3.612], [-2.558, 5.11, -3.621], [-0.002, 0.002, -3.617], [0.001, 2.549, -3.616], [0.0, 6.387, -2.71], [-2.555, 3.832, -2.71], [-2.555, 6.387, -2.71], [0.0, 1.278, -2.71], [0.0, 3.832, -2.71], [1.278, 3.832, -1.807], [-1.278, 1.278, -1.807], [-1.278, 3.832, -1.807], [-1.278, 6.387, -1.807], [-3.832, 3.832, -1.807], [1.278, 5.11, -0.903], [-1.278, 2.555, -0.903], [-1.278, 5.11, -0.903], [-3.832, 2.555, -0.903], [-3.832, 5.11, -0.903], [-2.555, 5.11, 0.0], [0.0, 0.0, 0.0], [0.0, 2.555, 0.0], [0.0, 5.11, 0.0], [-2.555, 2.555, 0.0], [-2.555, 6.387, 0.903], [0.0, 1.278, 0.903], [0.0, 3.832, 0.903], [0.0, 6.387, 0.903], [-2.555, 3.832, 0.903], [-1.278, 3.832, 1.807], [-1.278, 6.387, 1.807], [-3.832, 3.832, 1.807], [1.278, 3.832, 1.807], [-1.278, 1.278, 1.807], [-1.278, 5.11, 2.71], [-3.832, 2.555, 2.71], [-3.832, 5.11, 2.71], [1.278, 5.11, 2.71], [-1.278, 2.555, 2.71], [0.0, 2.559, 3.607], [0.005, 5.118, 3.607], [-2.556, 2.55, 3.607], [-2.557, 5.105, 3.605], [-0.002, 0.003, 3.613], [-2.558, 6.384, 4.508], [0.002, 3.835, 4.509], [-2.566, 3.828, 4.513], [0.0, 1.286, 4.521], [0.008, 6.388, 4.523], [-1.282, 3.838, 5.383], [-1.276, 6.374, 5.4], [1.286, 3.819, 5.416], [-3.854, 3.862, 5.427], [-1.265, 1.278, 5.438], [-3.836, 2.534, 6.304], [-1.266, 5.097, 6.282], [1.253, 2.578, 6.341], [1.306, 5.13, 6.361], [-1.292, 2.552, 6.348], [0.006, 4.906, 7.077], [-2.593, 2.792, 7.081], [-2.494, 7.514, 7.283], [-0.031, 2.702, 7.297], [-2.555, 5.077, 7.301], [-2.69, 3.771, 8.08], [-2.365, 6.305, 8.115], [-0.024, 3.973, 8.121], [0.17, 1.314, 8.957], [-0.872, 5.563, 9.266], [1.409, 3.996, 9.498], [-2.052, 2.771, 9.574], [-1.594, 0.888, 11.282], [-4.167, 2.15, 11.23], [-2.864, 4.708, 11.313], [-0.3, 3.451, 11.403], [1.658, 4.098, 13.076], [-0.957, 5.403, 13.069], [0.351, 1.468, 13.056], [-2.277, 2.779, 13.065], [-1.58, 0.882, 14.838], [-4.135, 2.163, 14.902], [-0.305, 3.433, 14.802], [-2.857, 4.714, 14.854], [1.566, 4.074, 16.639], [-0.912, 5.318, 16.635], [0.312, 1.561, 16.638], [-2.172, 2.795, 16.642], [-1.574, 0.879, 18.467], [-4.135, 2.165, 18.375], [-0.304, 3.443, 18.485], [-2.855, 4.709, 18.394], [1.715, 3.998, 20.212], [-1.037, 5.427, 20.212], [0.438, 1.493, 20.218], [-2.32, 2.839, 20.234]]}}], "run_times": ["structure search with the learned potential PET-MAD, 3 runs (104 to 142 atoms): 826 to 1,198 s each on 16 vCPUs (AMD EPYC).", "r²SCAN relaxation in our DFT code, 3 runs (104 to 142 atoms): 137 to 287 s each on 16 vCPUs (AMD EPYC).", "r²SCAN single point in our DFT code (142 atoms): 772 s on 16 vCPUs (AMD EPYC).", "r²SCAN single point in our DFT code, 2 runs (104 to 120 atoms): 79 to 112 s each on 16 vCPUs (AMD EPYC, Intel Xeon)."]}